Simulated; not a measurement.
{"formula": "C8H10Cd2N4O10S", "space_group": "P-1", "property": "refractive index and optical absorption", "method": {"name": "r²SCAN+rVV10 by independent particles, moved to HSE06's gap, without excitons, local fields, phonons or spin–orbit coupling", "program": "dft", "known_error": "In our tests on 54 crystals with direct gaps over 1.2 eV, it missed the refractive index measured below the gap by 3% on average, while Abbe numbers were about a quarter too high, and absorption near the edge was often only half the measured."}, "notes": ["Local fields would lower the index and the absorption most for light polarised perpendicular to its layers. In our tests on four layered semiconductors, that index less the one within the layers was 0.2 to 0.6 too high, so a large birefringence may be half the real one, and a small one many times too small or of the wrong sign.", "The remaining notes are on the crystal's structure and ground state.", "The gap in r²SCAN+rVV10 is typically 20 to 30% too narrow, by our tests."], "values": {"refractive_index_at_long_wavelengths": 1.68, "electronic_permittivity": 2.83, "refractive_index_at_589_nm": 1.71, "refractive_index_at_589_nm_by_polarisation": {"at 33° from b": 1.53, "at 8° from a": 1.77, "at 30° from c": 1.81}, "birefringence_at_long_wavelengths": 0.258, "birefringence_at_589_nm": 0.283, "abbe_number": 36, "onset_of_direct_absorption_at_1_per_μm_eV": 5.23, "onset_above_band_gap_eV": 0.05, "onset_of_direct_absorption_at_10_per_μm_eV": 5.24, "direct_absorption_at_589_nm_per_μm": 0, "efficiency_of_an_ideal_solar_cell_0.5_μm_thick_by_direct_absorption_percent": 0.0}, "structure": {"cell": {"a": 6.296, "b": 7.497, "c": 17.023, "alpha": 86.6, "beta": 89.14, "gamma": 66.17}, "sites": [["Cd", "2i", 0.1579, -0.0282, 0.1913], ["Cd", "2i", 0.3118, 0.1079, 0.6773], ["C", "2i", 0.0857, 0.787, 0.4436], ["C", "2i", 0.1164, 0.2157, 0.0161], ["C", "2i", 0.1896, 0.2396, 0.4862], ["C", "2i", 0.1833, 0.6968, 0.5147], ["C", "2i", 0.1928, 0.8353, 0.3726], ["C", "2i", 0.3916, 0.9606, 0.8563], ["C", "2i", 0.435, 0.1388, 0.0813], ["C", "2i", 0.4461, 0.2512, 0.016], ["O", "2i", 0.0426, 0.458, 0.8347], ["O", "2i", 0.0636, 0.8906, 0.3109], ["O", "2i", 0.1026, 0.2536, 0.2552], ["O", "2i", 0.1059, 0.4362, 0.6936], ["O", "2i", 0.1989, 0.9509, 0.8617], ["O", "2i", 0.3041, 0.6621, 0.1468], ["O", "2i", 0.3103, 0.5787, 0.7726], ["O", "2i", 0.398, 0.8181, 0.3768], ["O", "2i", 0.4523, 0.0537, 0.8009], ["O", "2i", 0.5022, 0.7702, 0.6725], ["N", "2i", 0.0069, 0.6813, 0.5578], ["N", "2i", 0.1474, 0.1746, 0.5556], ["N", "2i", 0.2271, 0.1192, 0.0803], ["N", "2i", 0.2436, 0.2983, 0.9758], ["H", "2i", 0.0272, 0.605, 0.6115], ["H", "2i", 0.0505, 0.7728, 1.0039], ["H", "2i", 0.1904, 0.6041, 0.1569], ["H", "2i", 0.195, 0.3729, 0.9217], ["H", "2i", 0.3556, 0.2312, 0.4652], ["H", "2i", 0.3578, 0.6432, 0.5377], ["H", "2i", 0.3508, 0.2562, 0.3], ["H", "2i", 0.4481, 0.575, 0.1744], ["H", "2i", 0.4221, 0.7028, 0.0061], ["H", "2i", 0.4248, 0.7023, 0.7054], ["S", "2i", 0.0921, 0.5533, 0.7627]], "relaxed_in": "r²SCAN+rVV10", "starting_structure": "a measured one from the Crystallography Open Database"}, "ground_state": {"method": "r²SCAN+rVV10", "program": "dft", "energy_above_hull_meV_per_atom": 131, "magnetic_order": "none"}, "notes_on_the_results": {"notes": ["Every transition is moved up by 0.89 eV, which makes the least direct gap 5.23 eV, as in HSE06. The band gap in HSE06 is 5.19 eV, and without phonons nothing is absorbed between the two.", "The transition across r²SCAN+rVV10's least direct gap, at Γ, is allowed: its Kane energy 2|p|²/m is 1.02 eV, as a mean over polarisations.", "Some polarisation reaches 1 per μm at 5.23 eV, and at 5.55 eV all of them do, a spread of 0.31 eV. The first polarisation lies at 32° from c and the last at 26° from b, 90° apart.", "Up to 12 eV, the mean ε₂, smoothed by 0.1 eV, has peaks of 2.5 at 5.4 eV, 2.9 at 6.6 eV, 2.2 at 8.1 eV and 2.1 at 10.5 eV.", "The onsets share the error of HSE06's gap. In our tests on crystals other than halides to which it gave 4 to 6 eV, HSE06 missed 14 measured band gaps by 0.4 eV on average, nearly always too narrow, and 28 edges of absorption by as much, either way."]}, "run_times": {"this_property": ["HSE06 single point with band energies (70 atoms, 9 k-points, bands at 7 k-points): 38 s on 32 vCPUs (AMD EPYC).", "r²SCAN+rVV10 single point with independent-particle optics (70 atoms, 30 k-points, 342 bands, k·p interpolation between the k-points): 43 s on 16 vCPUs (AMD EPYC).", "r²SCAN+rVV10 single point with independent-particle optics (70 atoms, 30 k-points, 1 k-point for the optics, 108 empty bands): 63 s on 16 vCPUs (AMD EPYC).", "Together these used 49 vCPU-minutes."]}}